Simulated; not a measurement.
{"formula": "SrZnSi", "space_group": "P-6m2", "property": "plasma frequency and Fermi velocity", "method": {"name": "r²SCAN", "program": "The DFT code and BoltzTraP2 26.3.1", "known_error": "In our tests on 28 metals, its plasma frequencies missed the measured ones by 13% in the median and were mostly too high, most of all in the magnets Fe and FeSn, at 1.7 and 2.6 times the measured."}, "notes": ["BoltzTraP2 interpolated the bands from 240 irreducible k-points. The sums over the Fermi surface are at 300 K, without spin–orbit coupling. The plasma frequency is Drude's, unscreened. All electrons are taken to have one mean free path λ, which isn't calculated. Correlations that make electrons heavier are left out."], "caution": "The crystal's structure or ground state is in some doubt; see the notes after the results.", "structure": {"cell": {"a": 4.226, "c": 4.644}, "sites": [["Sr", "1a", 0, 0, 0], ["Zn", "1d", "1/3", "2/3", 0.5], ["Si", "1f", "2/3", "1/3", 0.5]], "relaxed_in": "r²SCAN", "starting_structure": "a calculated one from the Materials Project"}, "values": {"plasma_frequency_eV": 2.81, "rms_fermi_velocity_1e5_m_per_s": 4.43, "resistivity_times_mean_free_path_1e-16_ohm_m2": 31.9, "lowest_plasma_frequency_eV": 1.89, "highest_plasma_frequency_eV": 3.17, "resistivity_times_mean_free_path_along_best_axis_1e-16_ohm_m2": 26.8, "resistivity_times_mean_free_path_along_worst_axis_1e-16_ohm_m2": 51.8}, "ground_state": {"method": "r²SCAN", "program": "dft", "energy_above_hull_meV_per_atom": 24, "magnetic_order": "none"}, "notes_on_the_results": {"notes": ["The plasma frequency is 3.17 eV in the ab plane and 1.89 along c, with a root mean square of 2.81. On their own k-mesh, these sums have 0.37 states per eV and atom at the Fermi level.", "The resistivity times λ is 26.8 × 10⁻¹⁶ Ω m² in the ab plane and 51.8 along c, with a harmonic mean of 31.9.", "The remaining notes are on the crystal's structure and ground state.", "The crystal lies 24 meV per atom above another structure of this formula, one from the Materials Project in space group P6_3/mmc."]}, "run_times": {"this_property": ["r²SCAN single point with band energies, 3 runs (3 atoms, 9×9×9 k-mesh): from 12 s (bands at 96 k-points) to 21 s (bands at 320 k-points) on 4 vCPUs (Intel Xeon), summing to 46 s.", "BoltzTraP2, band interpolation and Boltzmann transport, 2 runs (3 atoms, 3 bands): 7 s (240 irreducible k-points) and 9 s (96 irreducible k-points) on 4 vCPUs (Intel Xeon).", "Together these used 4.1 vCPU-minutes."]}}